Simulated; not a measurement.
{"formula": "Cu2CdSiSe3S", "space_group": "Cm", "property": "elastic stiffness", "method": {"name": "r²SCAN, from the stresses under strains of about 1% with the atoms relaxed, at 0 K", "program": "dft", "known_error": "In our tests of r²SCAN on semiconductors and insulators without moments, the bulk modulus was typically 6% from the measured one (167 crystals), and the shear modulus 4%, mostly too high (57)."}, "notes": ["The constants are the independent ones, in Voigt's notation, with x along a and y in the plane of a and b.", "The first three moduli are a polycrystal's, as Hill's means of Reuss's and Voigt's bounds, and they give the sound speeds and the Debye temperature. The hydrostatic bulk modulus is a single crystal's, in the limit of zero pressure. The minimum conductivity is Cahill's estimate of what vibrations alone would carry in the same solid fully disordered, at high temperature, and isn't the crystal's.", "An elastically stable crystal can still have unstable vibrations.", "The remaining notes are on the crystal's structure and ground state.", "r²SCAN puts Cu's and Ag's filled d levels too high, so such a compound's gap is typically 0.6 to 1.1 eV too narrow, and can close."], "structure": {"cell": {"a": 7.996, "b": 8.022, "c": 6.658, "beta": 126.3}, "sites": [["Cu", "4b", 0, 0.2357, 0], ["Cd", "2a", 0.4883, 0, 0.4791], ["Si", "2a", 0.9994, 0, 0.4806], ["Se", "2a", 0.6423, 0, 0.2172], ["Se", "4b", 0.1274, 0.2235, 0.7484], ["S", "2a", 0.0897, 0, 0.2321]], "relaxed_in": "r²SCAN", "starting_structure": "a calculated one from the Open Quantum Materials Database"}, "values": {"bulk_modulus_GPa": 70.4, "shear_modulus_GPa": 27.2, "young_modulus_GPa": 72.4, "poisson_ratio": 0.33, "elastically_stable": true, "elastic_constants_GPa": {"C11": 115, "C12": 40.3, "C13": 58.8, "C22": 120, "C23": 57.5, "C33": 86.8, "C44": 36.6, "C55": 37.5, "C66": 17.3, "C15": -0.7, "C25": 0.0, "C35": -1.0, "C46": -0.6}, "density_g_per_cm3": 5.18, "hydrostatic_bulk_modulus_GPa": 70.2, "bulk_modulus_bounds_GPa": [70.2, 70.6], "shear_modulus_bounds_GPa": [25.1, 29.3], "universal_anisotropy_index": 0.84, "bulk_over_shear_modulus": 2.59, "young_moduli_along_x_y_z_GPa": [75.3, 82.3, 43.9], "linear_compressibilities_along_x_y_z_per_TPa": [4.21, 4.03, 6.0], "longitudinal_sound_speed_km_per_s": 4.54, "transverse_sound_speed_km_per_s": 2.29, "mean_sound_speed_km_per_s": 2.57, "debye_temperature_K": 275, "minimum_lattice_thermal_conductivity_W_per_m_K": 0.66}, "ground_state": {"method": "r²SCAN", "program": "dft", "energy_above_hull_meV_per_atom": 7, "magnetic_order": "none"}, "run_times": {"this_property": ["r²SCAN relaxation in a fixed cell for the elastic constants, 9 runs (8 atoms, 288 k-points): from 20 s to 42 s (both of those: 5 steps) on 16 vCPUs (AMD EPYC), summing to 4.5 min."]}}